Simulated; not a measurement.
{"material": "Cmcm ScGe(111) on P6₃/mmc Ta₂GaC(0001)", "family": "joints between two conductors", "design": {"substrate": "Ta2GaC", "film": "ScGe", "fit": 1}, "method": "One abrupt interface between two stoichiometric slabs in vacuum, at 0 K, with the film strained to the substrate. Indices are on the axes of each space group's standard setting. Each crystal was relaxed beforehand in r²SCAN+rVV10 in VASP. The learned potential PET-MAD ranked its faces and endings, and with D3 chose the arrangement, and but for magnetic metals and some other magnets set the film's thinning and inner displacements and each slab's far face, which DFT holds as they are. r²SCAN+rVV10 in our DFT code (PAW, 480 eV, dipole correction) relaxed up to 6 Å on each side of the interface, and the same atoms of each slab alone, for up to three pairs of endings. The values are those of the pair with the highest work of separation less the cost of its two cuts, which is the potential's less what the bare slabs gain in DFT.", "check_against_measurements": {"summary": "The works were compared with published values for 30 pairs. The 6 pairs of solid elements, whose values rest on estimated surface energies, were 0.27 J/m² off (root mean square), but the 24 of a metal on a carbide, nitride or boride, mostly measured as liquid drops and then raised by 28% (the median by which the solid metals' calculated surface energies exceed their liquids' measured surface tensions), were 1.3 J/m² too high on average, and their differences hardly beat predicting none (1.15 against 1.26 J/m²). The work functions of 41 faces, nearly all of elements, were 0.31 eV off, and 0.11 eV too low on average. Works between other compounds, and the distance, are unchecked. About a fifth of the library was added after this comparison: most of its magnets, ordered alloys and semimetals, every crystal of over 24 atoms, and those with Pr, Nd or a noble gas.", "properties": {"work of separation": {"bar": "missed, with an error in a change of 1.18 J/m², against a bar of 0.45 and 1.44 for predicting no change", "least_change_taken_as_resolved": "1.45 J/m²"}, "contact potential": {"bar": "missed, with an error in a change of 0.41 eV, against a bar of 0.30 and 0.82 for predicting no change", "least_change_taken_as_resolved": "0.45 eV"}}}, "warnings": ["Nothing tests how far the two crystals would react in time, or whether this interface could be grown. Other faces, endings or oxygen contents can give very different values."], "substrate": {"formula": "Ta2GaC", "space_group": "P6_3/mmc", "lattice_lengths_A": [3.097, 3.097, 13.534], "face": "(0001)", "cells_in_the_ending": 1, "outer_planes_before_relaxing": "Ta, C at 1.2 Å, Ta at 2.5 Å", "on_the_relaxed_bare_face": "each element's outermost atom lies at a depth of 0.0 Å for Ta, 1.2 Å for C and 4.6 Å for Ga", "bare_work_function_eV": 5.07}, "film": {"formula": "ScGe", "space_group": "Cmcm", "lattice_lengths_A": [4.009, 10.064, 3.758], "face": "(111)", "cells_in_the_ending": 1, "outer_planes_before_relaxing": "ScGe, ScGe at 0.8 Å, ScGe at 2.7 Å", "on_the_relaxed_bare_face": "each element's outermost atom lies at a depth of 0.0 Å for Ge and 0.3 Å for Sc", "note": "The lattice lengths are the unstrained crystal's, and the bare levels the strained film's.", "bare_work_function_eV": 4.15}, "fit": "2 cells of ScGe(111) on 7 of Ta₂GaC(0001), with [1-10] along [1-100], in 58.1 Å² and 96 atoms; the film is strained by +2.8% and −1.4% in the plane and −0.1% along its normal", "values": {"work_of_separation_J_per_m2": 3.71, "shortest_distance_across_A": 2.62, "contact_potential_eV": -0.92}, "standard_errors": {}, "definitions": {"work_of_separation_J_per_m2": "The energy to part the interface into two relaxed slabs, with the film still strained.", "shortest_distance_across_A": "The shortest distance between an atom of the substrate and one of the film.", "contact_potential_eV": "The film's work function less the substrate's, on the bare faces that join."}, "search": ["the learned potential PET-MAD, with D3's dispersion, relaxed 32 placings of 2 pairs of endings, and has a work of separation of 3.90 J/m² for this one", "Ta₂GaC ends, before relaxing and in one cell of its face, in Ta, C at 1.2 Å, Ta at 2.5 Å", "ScGe ends, before relaxing and in one cell of its face, in ScGe, ScGe at 0.8 Å, ScGe at 2.7 Å"], "other_endings": [], "bonding": "shortest distance across 2.62 Å (Ge–Ta, the film's atom first); contacts within 1.17 times their covalent radii and 0.7 Å of both atoms' shortest: Ge–Ta 17.2 per nm² at 2.62–3.23 Å, Sc–Ta 15.5 per nm² at 2.96–3.46 Å", "structure": {"cell_A": [[0.0, 5.363, 0.0], [-10.838, -2.682, 0.0], [0.0, 0.0, 38.4]], "symbols": "Ga Ta C Ta Ga Ta C Ta Ga Ta C Ta Ga Ta C Ta Ga Ta C Ta Ga Ta C Ta Ga Ta C Ta Ga Ta C Ta Ga Ta C Ta Ga Ta C Ta Ga Ta C Ta Ga Ta C Ta Ga Ta C Ta Ga Ta C Ta Ge Sc Sc Ge Ge Sc Sc Ge Ge Sc Sc Ge Ge Sc Sc Ge Ge Sc Sc Ge Ge Sc Sc Ge Ge Sc Sc Ge Ge Sc Sc Ge Ge Sc Sc Ge Ge Sc Sc Ge", "substrate_atoms": 56, "positions_from_the_learned_potential_A": [[-9.29, 1.79, 6.71], [-7.74, 0.9, 8.83], [-9.29, 0.0, 10.07], [-9.29, 1.79, 11.32], [-7.74, 0.89, 13.48], [-9.27, 1.8, 15.6], [-9.29, 0.0, 16.83], [-7.73, 0.85, 18.09], [-6.19, 1.79, 6.71], [-4.64, 0.9, 8.83], [-6.19, 0.0, 10.07], [-6.19, 1.79, 11.32], [-4.64, 0.89, 13.48], [-6.17, 1.78, 15.64], [-6.19, -0.05, 16.9], [-4.63, 0.84, 18.06], [-7.74, -0.89, 6.71], [-6.19, 3.58, 8.83], [-7.74, 2.68, 10.07], [-7.74, -0.89, 11.32], [-6.19, 3.58, 13.48], [-7.72, -0.89, 15.61], [-7.76, 2.68, 16.85], [-6.27, 3.49, 18.18], [-3.09, 1.79, 6.71], [-1.55, 0.9, 8.83], [-3.09, 0.0, 10.07], [-3.1, 1.79, 11.32], [-1.55, 0.89, 13.48], [-3.11, 1.81, 15.65], [-3.08, -0.02, 16.87], [-1.53, 0.95, 18.05], [-4.64, -0.89, 6.71], [-3.1, 3.58, 8.83], [-4.64, 2.68, 10.07], [-4.64, -0.89, 11.32], [-3.1, 3.58, 13.48], [-4.65, -0.93, 15.66], [-4.63, 2.69, 16.96], [-3.09, 3.6, 18.29], [-10.84, -0.89, 6.71], [-9.29, -1.78, 8.83], [-10.84, -2.68, 10.07], [-10.84, -0.89, 11.32], [-9.29, -1.79, 13.48], [-0.01, 1.8, 15.6], [-0.0, 0.02, 16.81], [-9.32, -1.75, 18.1], [-1.55, 4.47, 6.71], [-10.84, 0.9, 8.83], [-1.55, 2.68, 10.07], [-1.55, 4.47, 11.32], [0.0, 3.58, 13.48], [-1.58, 4.48, 15.62], [-1.57, 2.74, 16.88], [-10.81, 0.95, 18.03], [-8.25, 2.08, 31.69], [-5.6, 0.9, 31.39], [-8.85, -0.55, 30.9], [-6.31, 3.59, 30.94], [-5.43, 2.07, 28.95], [-8.25, 2.28, 28.86], [-6.18, -0.5, 28.29], [-8.99, -0.26, 28.16], [-8.12, -1.88, 26.36], [-5.52, 2.38, 26.24], [-8.86, 0.94, 25.65], [-6.26, -0.17, 25.52], [-5.41, 3.61, 23.7], [-8.21, -1.54, 23.49], [-6.11, 1.08, 23.02], [-8.94, 1.17, 22.98], [-7.95, -0.72, 20.31], [-5.26, -1.29, 20.93], [-8.67, 2.11, 20.59], [-5.98, 1.5, 20.21], [-2.83, 0.74, 31.69], [-0.18, 4.92, 31.39], [-3.43, 3.48, 30.9], [-0.89, 2.25, 30.94], [-0.01, 0.73, 28.95], [-2.83, 0.94, 28.86], [-0.76, 3.53, 28.29], [-3.57, 3.76, 28.16], [-2.7, 2.14, 26.36], [-0.1, 1.04, 26.24], [-3.44, -0.4, 25.65], [-0.84, 3.85, 25.52], [-10.8, -0.49, 23.7], [-2.77, 2.46, 23.61], [-0.66, 5.0, 23.0], [-3.5, -0.11, 22.97], [-2.57, 3.63, 21.09], [-10.81, -0.34, 20.87], [-3.13, 1.06, 20.6], [-0.58, 5.08, 20.2]], "relaxed_positions_A": [[-9.29, 1.79, 6.71], [-7.74, 0.9, 8.83], [-9.29, 0.0, 10.07], [-9.29, 1.79, 11.32], [-7.74, 0.89, 13.48], [-9.28, 1.8, 15.61], [-9.29, 0.01, 16.83], [-7.74, 0.87, 18.07], [-6.19, 1.79, 6.71], [-4.64, 0.9, 8.83], [-6.19, 0.0, 10.07], [-6.19, 1.79, 11.32], [-4.64, 0.89, 13.48], [-6.17, 1.79, 15.64], [-6.2, -0.04, 16.89], [-4.64, 0.84, 18.07], [-7.74, -0.89, 6.71], [-6.19, 3.58, 8.83], [-7.74, 2.68, 10.07], [-7.74, -0.89, 11.32], [-6.19, 3.58, 13.48], [-7.73, -0.89, 15.62], [-7.75, 2.68, 16.85], [-6.27, 3.5, 18.16], [-3.09, 1.79, 6.71], [-1.55, 0.9, 8.83], [-3.09, 0.0, 10.07], [-3.1, 1.79, 11.32], [-1.55, 0.89, 13.48], [-3.1, 1.8, 15.66], [-3.08, -0.03, 16.89], [-1.53, 0.94, 18.06], [-4.64, -0.89, 6.71], [-3.1, 3.58, 8.83], [-4.64, 2.68, 10.07], [-4.64, -0.89, 11.32], [-3.1, 3.58, 13.48], [-4.63, -0.93, 15.67], [-4.63, 2.69, 16.96], [-3.09, 3.6, 18.28], [-10.84, -0.89, 6.71], [-9.29, -1.78, 8.83], [-10.84, -2.68, 10.07], [-10.84, -0.89, 11.32], [-9.29, -1.79, 13.48], [-0.01, 1.8, 15.62], [-0.0, 0.02, 16.82], [-9.31, -1.76, 18.08], [-1.55, 4.47, 6.71], [-10.84, 0.9, 8.83], [-1.55, 2.68, 10.07], [-1.55, 4.47, 11.32], [0.0, 3.58, 13.48], [-1.58, 4.47, 15.63], [-1.56, 2.73, 16.9], [-10.81, 0.94, 18.04], [-8.27, 2.07, 31.74], [-5.62, 0.89, 31.44], [-8.86, -0.55, 30.94], [-6.33, 3.58, 30.98], [-5.45, 2.06, 29.0], [-8.27, 2.27, 28.91], [-6.2, -0.51, 28.34], [-9.01, -0.27, 28.21], [-8.14, -1.89, 26.41], [-5.54, 2.37, 26.28], [-8.88, 0.93, 25.69], [-6.28, -0.18, 25.57], [-5.41, 3.58, 23.72], [-8.22, -1.57, 23.57], [-6.12, 1.05, 23.04], [-8.94, 1.15, 23.02], [-7.93, -0.73, 20.24], [-5.24, -1.29, 20.94], [-8.69, 2.12, 20.61], [-5.99, 1.51, 20.2], [-2.85, 0.73, 31.74], [-0.2, 4.91, 31.44], [-3.44, 3.47, 30.94], [-0.91, 2.24, 30.98], [-0.03, 0.72, 29.0], [-2.85, 0.93, 28.91], [-0.78, 3.52, 28.34], [-3.59, 3.76, 28.21], [-2.72, 2.14, 26.41], [-0.12, 1.03, 26.28], [-3.46, -0.41, 25.69], [-0.86, 3.84, 25.57], [-10.8, -0.53, 23.73], [-2.77, 2.45, 23.64], [-0.66, 4.97, 23.02], [-3.5, -0.12, 22.98], [-2.54, 3.62, 21.11], [-10.78, -0.39, 20.88], [-3.15, 1.07, 20.61], [-0.58, 5.07, 20.21]], "largest_force_eV_per_A": 0.023}, "run_times": ["structure search with the learned potential PET-MAD and D3 (96 atoms): 212 s on 16 vCPUs (AMD EPYC).", "r²SCAN+rVV10 relaxation of a slab in our DFT code, 3 runs (40 to 96 atoms): 37 to 276 s each on 16 vCPUs (AMD EPYC, Intel Xeon).", "r²SCAN+rVV10 single point of a slab in our DFT code, 3 runs (40 to 96 atoms): 41 to 235 s each on 16 vCPUs (AMD EPYC)."]}